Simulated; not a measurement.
{"formula": "Cu2SiSe3", "space_group": "Cc", "property": "point defect", "of": {"defect": "interstitial H"}, "method": {"name": "r²SCAN supercell at one k-point, searched from several starting structures in PBEsol, corrected for its size, and set against HSE06's band edges", "program": "VASP 6.6.1, with our DFT code for the band edges and the permittivity, and pydefect 0.10.1 for the correction", "known_error": "Hydrogen's levels were 0.07 eV from measured ones on average in eight semiconductors; formation energies were 0.5 eV off for Schottky and Frenkel pairs, nearly all in halides, and a like calculation of neutral oxygen vacancies was 0.8 eV off."}, "notes": ["Charges from +1 to −1 were calculated, in a supercell of 48 atoms whose images lie 10.2 Å apart. There, at one mean-value k-point, away from Γ, VASP relaxed twelve defect structures with PBEsol, and then, with r²SCAN, the best at each charge that the defect held. A relaxation stops, often at its first step in the second functional, once it is predicted to gain under 4 meV more in the first or 8 meV in the second, and that gain is counted. One that runs out of steps may have up to 50 meV left. The size correction (after Kumagai and Oba) uses a static permittivity of 11.2 to 13.8 by axis.", "H₂ is taken as no richer than at 1000 K and 1 bar, and all else is at 0 K.", "Only its likeliest places were calculated, so a lower one may have been missed. Only the nearest neighbours are listed, so longer bonds may be left out.", "The remaining notes are on the crystal's structure and ground state.", "r²SCAN puts Cu's and Ag's filled d levels too high, so such a compound's gap is typically 0.6 to 1.1 eV too narrow, and can close."], "structure": {"cell": {"a": 6.676, "b": 11.727, "c": 6.681, "beta": 108.48}, "sites": [["Cu", "4a", 0, 0.0867, 0], ["Cu", "4a", 0.0088, 0.2548, 0.5013], ["Si", "4a", 0.0262, 0.4151, 0.0227], ["Se", "4a", 0.3828, 0.4152, 0.1217], ["Se", "4a", 0.3876, 0.0786, 0.143], ["Se", "4a", 0.3875, 0.2418, 0.6251]], "relaxed_in": "r²SCAN", "starting_structure": "a calculated one from the Materials Project"}, "values": {"host_band_gap_eV": 1.4, "stable_charges": [1, -1], "transition_levels": [{"charges": "+1/-1", "above_valence_band_eV": 0.43, "below_conduction_band_eV": 0.96}], "formation_energy_with_fermi_level_at_valence_band_top_eV": {"+1": 1.22, "-1": 2.08}, "formation_energy_with_fermi_level_in_mid_gap_eV": 1.38, "growth_for_these_energies": {"favours_the_defect": "most", "chemical_potentials_from_elements_at_0_K_eV": {"H": -0.71}, "in_equilibrium_with": ["H₂ gas at 1000 K and 1 bar"]}}, "ground_state": {"method": "r²SCAN", "program": "our DFT code", "energy_above_hull_meV_per_atom": 19, "magnetic_order": "none"}, "notes_on_the_results": {"notes": ["Aligned by the mean electrostatic potential, HSE06's valence-band top lies 0.57 eV below r²SCAN's, and its conduction-band bottom 0.14 eV above r²SCAN's, whose gap is 0.68 eV with the supercell's settings. Unless it is said below, a deep level stays put while those edges move, so its depth changes by that edge's shift.", "The level (+1/−1) takes more than one electron at once (negative U), and there the charge 0 lies 0.39 eV higher by a hydrogen-like estimate.", "At a charge of +1, it has 1 Se at 1.56 Å and 1 Cu at 1.78 Å, and one Cu atom has moved 0.7 Å away from it. At a charge of −1, it has 1 Si at 1.49 Å, and one Si atom has moved 0.9 Å towards it."]}, "run_times": {"this_property": ["Our DFT code, r²SCAN single point (12 atoms, 36 k-points): 16 s on 4 vCPUs (AMD EPYC).", "Our DFT code, HSE06 single point with band energies (12 atoms, 4×4×4 k-mesh, bands at 1 k-point): 2.0 min on 16 vCPUs (AMD EPYC).", "Our DFT code, r²SCAN single point with band energies (12 atoms, 80 k-points, bands at 4 k-points): 26 s on 4 vCPUs (AMD EPYC).", "Our DFT code, r²SCAN DFPT Γ-point phonons, permittivity and Born charges with their ground state (12 atoms, 180 k-points, 180-point k-mesh for the density and further k-points of its own for the field's response): 3.1 min on 16 vCPUs (AMD EPYC).", "pydefect, finite-size charge corrections, 12 runs: 2 to 3 s each on 4 vCPUs, summing to 27 s.", "Its runs, timed or not, include those on the perfect crystal, and any on an element, but not those behind its hull of competing phases."]}}